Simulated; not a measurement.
{"material": "amorphous SiO₂/largely crystalline HfO₂ with an oxide layer of 75% Mg and 25% Zr", "family": "dipole layers between amorphous silica and largely crystalline hafnia", "design": {"dopant": "Zr", "codopant": "Mg", "share": 75}, "added_cations_1e14_per_cm2": {"Mg": 5.44, "Zr": 1.81}, "method": "Learned potentials made this structure. NEP89 quenched the two films, and PET-MAD relaxed them, and then, with every mass set to 25 u, melted the middle of the stack at 5000 K, held it at 3200 K for 4.5 ps, cooled it to 1400 K in 9 ps and then to 100 K, and relaxed it. r²SCAN at 500 eV (PAW, Γ point, dipole correction) then relaxed it for up to 12 steps, towards 0.12 eV/Å. Atoms tagged 0 stayed where the potentials put them, and those tagged 2 moved as one body. The undoped stacks' and crystalline oxides' values were calculated beforehand in the DFT code, with the same PAW files. A threshold shift is the vacuum step of a blank, which is the same stack with a layer of HfO₂, less this stack's.", "check_against_measurements": "This method missed its check: for six elements, differences between mean shifts were 0.32 V off, where 0.25 was allowed and predicting no change gives 0.44. That supports a large change's direction, and not its size. The other quantities are unchecked. No measured shift was compared for Zr.", "limits": "There is no silicon channel, gate metal or fixed charge, and the layer was put at the interface by hand. The potentials have no explicit long-range electrostatics. PET-MAD's energies favour large dipoles more than r²SCAN's do, so it probably exaggerates differences between layers. The slab's free faces can set its gap. The melt's height is fixed by an assumed volume for each oxide, which the added thickness mostly repeats.", "note": "This is one small glass. Its step scatters from glass to glass by 0.6 to 1.2 V, depending on the layer, so only the mean of many is a prediction. A state's shares are as the DFT code divides it among the atoms, and another division would give other shares.", "zero_of_the_shifts": "The blank only adds HfO₂ to HfO₂, which should shift nothing, yet its vacuum step lies 0.26 ± 0.05 V from that of the stack with no layer, for an unknown cause. So the zero of these shifts is unsure by about that much, and those from the blank were mostly more negative than the measured ones. This layer's mean shift is negative from the blank and positive from the stack with no layer, so the calculation doesn't show which way it moves a threshold.", "threshold_shift_of_all_cells_V": {"mean": -0.155, "standard_error": 0.074, "cells": 128, "mean_from_the_stack_with_no_layer": 0.11}, "r2SCAN": {"vacuum_step_hafnia_less_silica_eV": -1.015, "slab_gap_eV": 4.082, "highest_filled_state_shares": {"O": 0.94, "Si": 0.0, "Hf": 0.04, "Mg": 0.0, "Zr": 0.02}, "lowest_empty_state_shares": {"O": 0.32, "Si": 0.02, "Hf": 0.01, "Mg": 0.03, "Zr": 0.61}, "threshold_shift_V": -0.413, "largest_force_left_eV_per_angstrom": 0.241, "dopants": {"Mg": {"effective_coordination_number": 4.34, "oxygen_bond_angstrom": 2.055, "share_of_its_oxygens_on_Si": 0.41, "share_of_its_oxygens_on_Hf": 0.73}, "Zr": {"effective_coordination_number": 4.78, "oxygen_bond_angstrom": 2.054, "share_of_its_oxygens_on_Si": 0.4, "share_of_its_oxygens_on_Hf": 0.4}}, "Si_O_Si_bridges": 41, "oxygens_on_one_Si": 14, "O_O_bonds": 0}, "structure_from_the_learned_potentials": {"cell_angstrom": [10.5, 10.5, 28.0], "elements": "O Si Si Si O O O Si O O O Si Si O Si O Si Si Si O Si O O Si O O O Si Si O O O O O Si O O Si O O Si O O O O Si O O Si O O O O Si O Si O O O Si Si O O Si O O O O O O O O O O O O O O O Hf O O O Hf O O O Hf O O Hf O Hf O O O O Hf O O O Hf O O Hf O O Hf Hf Hf O O O Hf O Hf O O O O O Hf Hf Hf Hf O O O Hf Hf O O Hf O O O Hf Hf Hf O Hf O O O O O O Mg O O Zr O Mg O O Mg Mg Mg Mg O O Zr", "tags": "001111000001101110010001101001100011101001111100110101001111100011011110122121111112121212212111211222211221211221212212121221111222122211212221111111111111111111", "positions_angstrom": [[3.377, 3.662, 5.769], [4.443, 4.417, 6.753], [6.966, 6.327, 8.982], [0.09, 6.682, 14.972], [7.635, 7.258, 13.016], [2.088, 7.328, 11.755], [4.053, 10.207, 8.218], [3.452, 9.07, 7.215], [10.32, 10.194, 5.582], [0.429, 7.787, 6.866], [9.6, 4.135, 7.08], [4.297, 10.212, 12.646], [4.853, 10.486, 9.64], [0.727, 4.237, 5.125], [4.953, 6.157, 14.136], [4.576, 1.528, 9.975], [0.611, 7.128, 11.078], [1.226, 7.245, 8.214], [0.24, 4.218, 8.199], [2.545, 4.83, 12.305], [5.361, 7.169, 6.697], [0.87, 9.965, 8.037], [9.397, 2.346, 5.092], [8.233, 7.732, 11.62], [8.642, 1.063, 11.249], [4.699, 8.564, 6.311], [6.288, 1.839, 12.111], [9.644, 3.925, 5.494], [10.428, 0.563, 8.712], [6.501, 10.439, 9.485], [9.061, 10.223, 9.112], [4.219, 6.012, 6.63], [7.773, 5.666, 7.725], [6.551, 6.678, 5.705], [10.298, 1.407, 11.505], [4.583, 3.698, 11.071], [8.506, 4.642, 11.844], [0.819, 9.331, 6.537], [3.795, 5.213, 14.769], [2.749, 7.837, 8.052], [1.814, 3.294, 5.972], [7.817, 7.077, 10.162], [0.333, 0.433, 12.653], [3.807, 1.354, 12.478], [6.464, 5.688, 14.497], [3.225, 6.143, 11.679], [6.019, 4.172, 6.36], [0.948, 5.666, 8.31], [7.936, 10.401, 10.218], [0.524, 1.178, 10.057], [9.992, 1.498, 7.459], [9.858, 7.867, 11.811], [1.41, 1.772, 5.561], [4.592, 4.615, 9.722], [2.364, 9.515, 6.086], [7.235, 5.285, 6.215], [4.544, 6.492, 12.572], [10.485, 2.958, 11.891], [0.652, 7.809, 9.613], [9.853, 4.285, 11.11], [4.861, 2.167, 11.448], [4.112, 3.984, 8.278], [5.928, 7.349, 8.225], [10.37, 1.303, 5.878], [6.118, 5.122, 9.623], [0.347, 5.558, 10.992], [1.483, 3.366, 7.57], [7.756, 9.334, 11.462], [5.702, 10.1, 13.459], [9.958, 3.769, 9.535], [3.629, 5.864, 10.131], [8.346, 4.826, 5.099], [8.276, 9.496, 14.544], [3.236, 5.295, 21.091], [10.235, 0.044, 21.088], [8.379, 1.281, 19.213], [6.735, 7.822, 20.9], [5.072, 6.711, 19.168], [8.873, 4.108, 15.596], [1.924, 4.671, 14.113], [8.66, 9.057, 18.481], [1.435, 1.283, 19.162], [0.89, 0.484, 15.326], [10.236, 3.821, 22.476], [1.409, 3.897, 19.277], [8.484, 2.527, 22.848], [6.437, 4.362, 17.702], [1.485, 1.158, 21.37], [3.431, 9.361, 16.882], [4.984, 7.78, 22.856], [3.236, 3.82, 22.473], [3.194, 6.726, 17.257], [4.987, 1.157, 21.37], [0.079, 5.665, 13.691], [1.227, 8.98, 18.28], [0.828, 8.113, 14.821], [3.234, 2.569, 20.887], [8.21, 0.184, 17.46], [4.963, 9.297, 18.993], [1.489, 4.968, 22.907], [3.235, 0.042, 21.085], [8.485, 6.413, 21.388], [1.485, 2.527, 22.841], [4.982, 1.668, 19.198], [3.062, 2.594, 18.786], [8.486, 10.224, 22.904], [10.236, 5.297, 21.095], [6.684, 7.919, 18.704], [10.234, 9.077, 22.483], [4.915, 0.146, 17.538], [8.619, 1.638, 14.323], [4.985, 2.526, 22.842], [10.228, 2.572, 20.889], [8.327, 5.265, 17.143], [4.986, 4.966, 22.906], [10.22, 7.732, 18.833], [10.226, 7.824, 20.902], [8.483, 7.781, 22.862], [6.875, 6.825, 16.957], [6.734, 2.57, 20.888], [1.583, 6.675, 19.297], [8.485, 1.16, 21.373], [6.853, 2.78, 18.768], [4.988, 6.409, 21.384], [6.737, 3.819, 22.476], [8.994, 6.811, 15.436], [10.188, 6.096, 17.69], [0.691, 3.413, 16.987], [7.103, 7.842, 15.058], [3.236, 9.076, 22.48], [6.737, 5.296, 21.092], [1.487, 10.222, 22.901], [10.378, 2.643, 18.733], [4.984, 10.222, 22.902], [1.483, 7.781, 22.854], [8.487, 4.968, 22.908], [3.155, 8.099, 18.636], [1.7, 5.259, 17.727], [6.736, 9.075, 22.482], [1.423, 2.812, 14.303], [1.486, 6.41, 21.384], [6.736, 0.042, 21.088], [3.233, 7.82, 20.899], [3.498, 4.216, 17.78], [1.249, 5.782, 15.761], [6.59, 9.37, 16.872], [6.629, 1.427, 17.244], [8.305, 5.208, 13.702], [8.696, 3.787, 18.578], [4.981, 7.651, 14.864], [7.497, 0.538, 13.178], [3.312, 1.356, 17.227], [3.053, 8.444, 15.148], [3.09, 9.712, 13.582], [8.294, 6.664, 19.262], [1.669, 0.124, 17.157], [2.008, 0.962, 13.725], [4.892, 5.573, 17.458], [10.329, 9.705, 14.238], [9.828, 1.272, 17.12], [4.452, 9.7, 11.053], [10.215, 2.4, 15.408]]}, "structure_after_r2SCAN": {"cell_angstrom": [10.5, 10.5, 28.0], "elements": "O Si Si Si O O O Si O O O Si Si O Si O Si Si Si O Si O O Si O O O Si Si O O O O O Si O O Si O O Si O O O O Si O O Si O O O O Si O Si O O O Si Si O O Si O O O O O O O O O O O O O O O Hf O O O Hf O O O Hf O O Hf O Hf O O O O Hf O O O Hf O O Hf O O Hf Hf Hf O O O Hf O Hf O O O O O Hf Hf Hf Hf O O O Hf Hf O O Hf O O O Hf Hf Hf O Hf O O O O O O Mg O O Zr O Mg O O Mg Mg Mg Mg O O Zr", "tags": "001111000001101110010001101001100011101001111100110101001111100011011110122121111112121212212111211222211221211221212212121221111222122211212221111111111111111111", "positions_angstrom": [[3.377, 3.662, 5.769], [4.443, 4.417, 6.753], [6.945, 6.323, 8.972], [-0.166, 6.546, 14.753], [7.36, 7.449, 12.88], [1.913, 7.312, 11.689], [4.053, 10.207, 8.218], [3.452, 9.07, 7.215], [10.32, 10.194, 5.582], [0.429, 7.787, 6.866], [9.6, 4.135, 7.08], [4.142, 10.193, 12.587], [4.801, 10.527, 9.62], [0.727, 4.237, 5.125], [4.736, 6.038, 13.908], [4.438, 1.552, 9.935], [0.43, 7.183, 11.019], [1.226, 7.245, 8.214], [0.24, 4.218, 8.199], [2.291, 4.782, 12.054], [5.361, 7.169, 6.697], [0.87, 9.965, 8.037], [9.397, 2.346, 5.092], [8.095, 7.841, 11.545], [8.504, 1.208, 11.094], [4.699, 8.564, 6.311], [6.114, 1.899, 12.048], [9.644, 3.925, 5.494], [10.428, 0.563, 8.712], [6.438, 10.546, 9.416], [9.046, 10.225, 9.068], [4.219, 6.012, 6.63], [7.773, 5.666, 7.725], [6.551, 6.678, 5.705], [10.152, 1.47, 11.444], [4.452, 3.739, 11.041], [8.273, 4.599, 11.679], [0.819, 9.331, 6.537], [3.588, 5.071, 14.506], [2.749, 7.837, 8.052], [1.814, 3.294, 5.972], [7.789, 7.138, 10.106], [0.087, 0.441, 12.581], [3.654, 1.337, 12.42], [6.259, 5.603, 14.222], [3.015, 6.109, 11.515], [6.019, 4.172, 6.36], [0.948, 5.666, 8.31], [7.883, 10.5, 10.101], [0.482, 1.204, 10.062], [9.992, 1.498, 7.459], [9.72, 7.964, 11.798], [1.41, 1.772, 5.561], [4.53, 4.661, 9.698], [2.364, 9.515, 6.086], [7.235, 5.285, 6.215], [4.355, 6.42, 12.365], [10.314, 3.013, 11.88], [0.56, 7.854, 9.559], [9.676, 4.309, 11.033], [4.669, 2.199, 11.4], [4.112, 3.984, 8.278], [5.928, 7.349, 8.225], [10.37, 1.303, 5.878], [6.058, 5.169, 9.648], [0.06, 5.65, 10.868], [1.483, 3.366, 7.57], [7.684, 9.458, 11.366], [5.544, 10.101, 13.421], [9.932, 3.731, 9.504], [3.491, 5.879, 9.983], [8.346, 4.826, 5.099], [8.133, 9.467, 14.731], [2.922, 5.235, 20.78], [9.921, -0.016, 20.777], [8.159, 1.296, 18.974], [6.421, 7.762, 20.59], [4.772, 6.634, 18.852], [8.624, 4.011, 15.329], [1.71, 4.557, 13.879], [8.385, 8.988, 17.874], [1.141, 1.19, 18.836], [0.626, 0.382, 15.18], [9.922, 3.761, 22.166], [1.1, 3.797, 18.996], [8.17, 2.467, 22.537], [6.164, 4.193, 17.377], [1.172, 1.097, 21.06], [3.12, 9.29, 16.66], [4.671, 7.719, 22.545], [2.922, 3.759, 22.162], [2.897, 6.667, 16.947], [4.673, 1.096, 21.06], [-0.158, 5.538, 13.46], [0.943, 8.91, 18.039], [0.597, 7.97, 14.626], [2.92, 2.508, 20.576], [7.916, -0.066, 16.595], [4.684, 9.23, 18.727], [1.176, 4.907, 22.596], [2.922, -0.019, 20.774], [8.172, 6.353, 21.077], [1.171, 2.467, 22.53], [4.7, 1.586, 18.873], [2.751, 2.523, 18.474], [8.172, 10.164, 22.594], [9.922, 5.237, 20.784], [6.367, 7.86, 18.413], [9.921, 9.016, 22.172], [4.627, 0.08, 17.268], [8.3, 1.526, 14.275], [4.672, 2.466, 22.532], [9.914, 2.512, 20.579], [8.031, 5.144, 16.879], [4.672, 4.906, 22.595], [9.895, 7.698, 18.51], [9.913, 7.764, 20.591], [8.169, 7.72, 22.552], [6.577, 6.688, 16.706], [6.42, 2.51, 20.577], [1.272, 6.607, 18.999], [8.171, 1.1, 21.062], [6.628, 2.588, 18.452], [4.674, 6.348, 21.073], [6.423, 3.759, 22.165], [8.722, 6.679, 15.136], [9.891, 6.057, 17.377], [0.388, 3.322, 16.747], [6.8, 7.738, 14.903], [2.922, 9.015, 22.169], [6.424, 5.235, 20.782], [1.173, 10.162, 22.591], [10.003, 2.494, 18.476], [4.671, 10.162, 22.592], [1.169, 7.72, 22.544], [8.174, 4.908, 22.598], [2.865, 8.013, 18.358], [1.386, 5.172, 17.499], [6.422, 9.014, 22.171], [1.29, 2.704, 14.153], [1.172, 6.35, 21.074], [6.423, -0.018, 20.777], [2.92, 7.76, 20.588], [3.186, 4.148, 17.483], [1.007, 5.634, 15.504], [6.145, 9.183, 16.504], [6.386, 1.227, 16.899], [8.107, 5.05, 13.57], [8.419, 3.762, 18.316], [4.707, 7.509, 14.663], [7.255, 0.589, 13.001], [3.04, 1.294, 16.908], [2.787, 8.239, 15.029], [2.924, 9.651, 13.474], [7.996, 6.663, 18.969], [1.416, 0.035, 16.976], [1.832, 0.863, 13.678], [4.62, 5.447, 17.177], [10.145, 9.583, 14.087], [9.427, 1.237, 16.841], [4.401, 9.713, 11.007], [10.016, 2.336, 15.219]]}, "run_times": ["melt and quench of 2 cells with the learned potential PET-MAD, 64 runs (162 atoms): 2,016 to 4,498 s each on 4 vCPUs (AMD EPYC, Intel Xeon).", "r²SCAN relaxation, 128 runs (162 atoms): 100 to 1,011 s each on 16 vCPUs (AMD EPYC, Intel Xeon).", "HSE06 single point, 4 runs (162 atoms): 415 to 846 s each on 16 vCPUs (AMD EPYC, Intel Xeon)."]}